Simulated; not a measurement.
{"formula": "NaAlUO5", "space_group": "C2/c", "property": "orbital make-up of the electronic states", "method": {"name": "r²SCAN, with Löwdin's projections of the states", "program": "our DFT code", "known_error": "In our tests on 61 crystals, our DFT code and VASP agreed within 0.05 eV on a centre and 1 point on a share nine times in ten, but another choice of orbitals often changes a share by 10 to 60% of itself, and typically moves a centre by 0.1 eV, or by 0.3 for an early metal's d and 0.7 for a metal's p."}, "notes": ["Our DFT code projects the states on free atoms' orbitals, made orthogonal by Löwdin's method, and our own script averages over energy, so counts and shares are approximate.", "A shell's centre is the mean energy of the middle 80% of its filled states, over all its element's atoms, and its marks are the means around their 10% and 90% points. Its count includes its share of the bonds, so a formally empty shell has one too.", "What a shell has below the lowest energy that is counted, as in the 2s bands of N, O and F, is left out, so its count can be short.", "Energies are from the valence-band top, and states are counted down to −12 eV. A shell may have gaps between its marks, so its centre is a mean and needn't be a level. Weight in a distant band can pull a mark far out, and the centre too.", "In reality the 5f states of U are much changed by spin–orbit coupling and by correlation, which are left out, so their figures are only a rough guide.", "The shares of the highest filled and the lowest empty state are means over any states that are degenerate with them. Those within 0.3 eV can differ, since a flatter band nearby can outweigh that state.", "The rest of the states lies in shells that aren't named, such as most elements' outer s, or in no orbital, as between the atoms. Most metals' empty p shells aren't projected on, so their neighbours' counts and shares take in part of that weight.", "The d shell of U is wide enough to take in part of the neighbours' states, so its weight in the filled states can be too high.", "The remaining notes are on the crystal's structure and ground state.", "Where empty 5f levels set the gap, that in r²SCAN can be far narrower than a hybrid functional's, and we haven't tested it against measurement.", "With spin–orbit coupling a gap in r²SCAN is usually too narrow, so it needn't be nearer the real one than the gap without."], "structure": {"cell": {"a": 6.983, "b": 9.152, "c": 7.847, "beta": 115.26}, "sites": [["Na", "4e", 0, 0.3373, 0.25], ["Al", "4e", 0, 0.6852, 0.25], ["U", "4a", 0, 0, 0], ["O", "4e", 0, 0.0843, 0.25], ["O", "8f", 0.1038, 0.2013, 0.6277], ["O", "8f", 0.1905, 0.4352, 0.907]], "relaxed_in": "r²SCAN", "starting_structure": "a calculated one from the Alexandria database"}, "values": {"filled_shells": {"Al 3p": {"electrons_per_atom": 0.6, "centre_eV": -2.96, "lower_mark_eV": -4.0, "upper_mark_eV": -1.2}, "U 6d": {"electrons_per_atom": 1.7, "centre_eV": -3.12, "lower_mark_eV": -4.3, "upper_mark_eV": -1.8}, "U 5f": {"electrons_per_atom": 2.4, "centre_eV": -1.86, "lower_mark_eV": -3.1, "upper_mark_eV": -0.6}, "O 2p": {"electrons_per_atom": 4.8, "centre_eV": -1.97, "lower_mark_eV": -3.9, "upper_mark_eV": -0.4}}, "shares_within_0.3_eV_of_the_valence_band_top_percent": {"O 2p": 87, "U 5f": 5, "the rest": 6}, "shares_within_0.3_eV_of_the_conduction_band_bottom_percent": {"U 5f": 99}, "shares_of_the_highest_filled_state_percent": {"O 2p": 83, "U 5f": 9, "the rest": 8}, "shares_of_the_lowest_empty_state_percent": {"U 5f": 99}}, "ground_state": {"method": "r²SCAN", "program": "our DFT code", "energy_above_hull_meV_per_atom": 70, "magnetic_order": "none"}, "run_times": {"this_property": ["Our DFT code, r²SCAN single point with density of states (16 atoms, 100 k-points, 968-point k-mesh for the density of states): 32 s on 16 vCPUs (Intel Xeon)."]}}